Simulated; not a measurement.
{"formula": "BaCuO2", "space_group": "Cmcm", "property": "magnetic ground state among collinear orders", "method": {"name": "r²SCAN", "program": "dft", "known_error": "On insulators without a U in our tests, it told rightly whether a magnet has a net moment or is an antiferromagnet in 124 of 135, missed measured ordered moments by 0.4 μB on average, and gave an order to 9 of 22 that really have none."}, "notes": ["The moments are spins alone, and a site's is that within a sphere whose radius is about 0.4 of its atom's shortest bond.", "A label such as O1 counts that element's sites, in the structure's order."], "caution": "Some of these results are doubtful; see the notes after them.", "values": {"magnetic_order": "antiferromagnetic", "kind_of_order_is_decided_in_this_method": true, "net_moment_μB_per_formula_unit": 0.0, "site_moments_μB": {"Cu": [0.47, -0.47], "O1": [0.05, -0.05], "O2": [0.06, -0.06]}, "list_of_orders": [{"order": "the ground state's order (spins opposed in half of the Cu–Cu pairs at 2.85 Å, none at 3.97 Å and all at 4.03 Å)", "energy_meV_per_magnetic_atom": -62}, {"order": "spins opposed in half of the Cu–Cu pairs at 2.85 Å, all at 3.97 Å and all at 4.03 Å", "energy_meV_per_magnetic_atom": -62}, {"order": "parallel spins (0.1 μB on Cu)", "energy_meV_per_magnetic_atom": -2.1}, {"order": "no moments", "energy_meV_per_magnetic_atom": 0}]}, "structure": {"cell": {"a": 3.963, "b": 16.542, "c": 4.019}, "sites": [["Ba", "4c", 0, 0.1643, 0.25], ["Cu", "4c", 0, 0.4391, 0.25], ["O", "4c", 0, 0.3249, 0.25], ["O", "4c", 0, 0.5524, 0.25]], "relaxed_in": "r²SCAN", "starting_structure": "a calculated one from the Materials Project"}, "ground_state": {"method": "r²SCAN", "program": "dft", "energy_above_hull_meV_per_atom": 0}, "notes_on_the_results": {"notes": ["By their coarse meshes of k-points, the list's energies can be several meV off.", "Spins are opposed in half of the Cu–Cu pairs at 2.85 Å and in none at 3.96 Å. The spins form (001) layers 2.0 Å apart, two up and two down. The pairs that O bridges at over 140° are Cu–O–Cu at 4.02 Å (172°), all opposed.", "This is the lowest state found from nine collinear starts. The list's distances and energies, per Cu, are from rougher runs with fewer k-points, on the structure relaxed from parallel spins. With the two compared states relaxed and with the full k-points, this state lies 72 meV per Cu below the state without moments. In the list, the states at −2.1 and 0 are metals.", "Without a U, the gap in r²SCAN of a compound with moments on an open d shell can be several times too narrow."]}}